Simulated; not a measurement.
{"formula": "CsLi(NH2)2", "space_group": "P6_222", "property": "orbital make-up of the electronic states", "method": {"name": "r²SCAN, with Löwdin's projections of the states", "program": "our DFT code", "known_error": "In our tests on 61 crystals, our DFT code and VASP agreed within 0.05 eV on a centre and 1 point on a share nine times in ten, but another choice of orbitals often changes a share by 10 to 60% of itself, and typically moves a centre by 0.1 eV, or by 0.3 for an early metal's d and 0.7 for a metal's p."}, "notes": ["Our DFT code projects the states on free atoms' orbitals, made orthogonal by Löwdin's method, and our own script averages over energy, so counts and shares are approximate.", "A shell's centre is the mean energy of the middle 80% of its filled states, over all its element's atoms, and its marks are the means around their 10% and 90% points. Its count includes its share of the bonds, so a formally empty shell has one too.", "What a shell has below the lowest energy that is counted, as in the 2s bands of N, O and F, is left out, so its count can be short.", "Energies are from the valence-band top, and states are counted down to −12 eV, or −17 for Cs 5p. A shell may have gaps between its marks, so its centre is a mean and needn't be a level. Weight in a distant band can pull a mark far out, and the centre too.", "The shares of the highest filled and the lowest empty state are means over any states that are degenerate with them. Those within 0.3 eV can differ, since a flatter band nearby can outweigh that state.", "The empty d shell of Cs isn't projected on, so the other atoms' shares take in part of that weight.", "These states are calculated without spin–orbit coupling, which would split Cs 5p.", "The remaining notes are on the crystal's structure and ground state.", "The gap in r²SCAN is typically 20 to 30% too narrow, by our tests."], "caution": "Some of these results are doubtful; see the notes after them.", "values": {"filled_shells": {"Cs 5p": {"electrons_per_atom": 5.9, "centre_eV": -8.19, "lower_mark_eV": -8.5, "upper_mark_eV": -7.8}, "N 2p": {"electrons_per_atom": 4.5, "centre_eV": -2.5, "lower_mark_eV": -6.2, "upper_mark_eV": -0.2}, "H 1s": {"electrons_per_atom": 0.4, "centre_eV": -5.69, "lower_mark_eV": -6.9, "upper_mark_eV": -3.0}}, "shares_within_0.3_eV_of_the_valence_band_top_percent": {"N 2p": 94, "the rest": 6}, "shares_within_0.3_eV_of_the_conduction_band_bottom_percent": {"N 2p": 11, "H 1s": 10, "the rest": 80}, "shares_of_the_highest_filled_state_percent": {"N 2p": 95, "the rest": 5}, "shares_of_the_lowest_empty_state_percent": {"H 1s": 9, "N 2p": 8, "the rest": 83}}, "structure": {"cell": {"a": 6.319, "c": 8.3}, "sites": [["Cs", "3c", 0.5, 0, 0], ["Li", "3b", 0, 0, 0.5], ["N", "6i", 0.1439, 0.2878, 0], ["H", "12k", 0.0957, 0.4039, 0.052]], "relaxed_in": "r²SCAN", "starting_structure": "a calculated one from the Materials Project"}, "ground_state": {"method": "r²SCAN", "program": "our DFT code", "energy_above_hull_meV_per_atom": 0, "magnetic_order": "none"}, "notes_on_the_results": {"notes": ["The highest energy at which Cs 5p holds most of the states is −7.84 eV, and the next band begins 0.70 eV above that.", "The rest of the states lies in shells that aren't named, such as most elements' outer s, or in no orbital, as between the atoms. At the conduction-band bottom it is so large that the named shells are a poor description. Most metals' empty p shells aren't projected on, so their neighbours' counts and shares take in part of that weight."]}, "run_times": {"this_property": ["Our DFT code, r²SCAN single point with density of states (24 atoms, 75 k-points, 700-point k-mesh for the density of states): 15 s on 16 vCPUs (AMD EPYC)."]}}